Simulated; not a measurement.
{"formula": "Cs3PbMn2Br9", "space_group": "P-3m1", "property": "magnetic ground state among collinear orders", "method": {"name": "r²SCAN+U+rVV10 (U = 1.7 eV on Mn)", "program": "dft", "known_error": "On oxides and halides with a U in our tests, it told rightly whether a magnet has a net moment or is an antiferromagnet in 158 of 184, missed measured ordered moments by 0.3 μB on average, and gave an order to 10 of 11 that really have none. Its competing phases and elements may have used any of our builds. Put on one zero, their energies agreed within 0.13 meV per atom in nine of ten, but about one magnetic run in fifty ended in another state."}, "notes": ["The moments are spins alone, and a site's is that within a sphere whose radius is about 0.4 of its atom's shortest bond.", "The values with spin–orbit coupling rest on a further run, with no atom moved and the spins started along c. All the others leave it out.", "In our tests on five chlorides and bromides, the gap in r²SCAN with a U was up to 1.5 eV too narrow.", "With spin–orbit coupling a gap in r²SCAN+U+rVV10 is usually too narrow, so it needn't be nearer the real one than the gap without."], "caution": "Some of these results are doubtful; see the notes after them.", "values": {"magnetic_order": "antiferromagnetic", "kind_of_order_is_decided_in_this_method": true, "net_moment_μB_per_formula_unit": 0.0, "site_moments_μB": {"Mn": [4.52, -4.52]}, "with_spin_orbit": {"sizes_of_spin_moments_μB": {"Mn": 4.52}}, "without_it_on_the_same_k_points": {"sizes_of_spin_moments_μB": {"Mn": 4.52}}, "list_of_orders": [{"order": "the ground state's order (spins opposed in all of the Mn–Mn pairs at 5.40 Å and all at 8.04 Å)", "energy_meV_per_magnetic_atom": -11.9}, {"order": "spins opposed in all of the Mn–Mn pairs at 5.40 Å and none at 8.04 Å", "energy_meV_per_magnetic_atom": -10.6}, {"order": "spins opposed in 2/3 of the Mn–Mn pairs at 5.40 Å and 1/3 at 8.04 Å", "energy_meV_per_magnetic_atom": -8.8}, {"order": "spins opposed in 2/3 of the Mn–Mn pairs at 5.40 Å and 2/3 at 8.04 Å", "energy_meV_per_magnetic_atom": -6.6}, {"order": "parallel spins", "energy_meV_per_magnetic_atom": 0}]}, "structure": {"cell": {"a": 7.81, "c": 9.621}, "sites": [["Cs", "1a", 0, 0, 0], ["Cs", "2d", "1/3", "2/3", 0.3308], ["Pb", "1b", 0, 0, 0.5], ["Mn", "2d", "1/3", "2/3", 0.8461], ["Br", "3e", 0.5, 0, 0], ["Br", "6i", 0.1751, 0.8249, 0.6813]], "relaxed_in": "r²SCAN+U+rVV10 (U = 1.7 eV on Mn)", "starting_structure": "a calculated one from the Alexandria database"}, "ground_state": {"method": "r²SCAN+U+rVV10", "program": "dft", "energy_above_hull_meV_per_atom": 26}, "notes_on_the_results": {"notes": ["By their coarse meshes of k-points, the list's energies can be several meV off.", "Spins are opposed in all of the Mn–Mn pairs at 5.40 Å and in none at 7.81 Å. The spins form alternating (001) layers, 3.0 to 6.7 Å apart. The pairs that Br bridges at over 140° are Mn–Br–Mn at 5.40 Å (180°), all opposed.", "This is the lowest state found from eight collinear starts. The list's distances and energies, per Mn, are from rougher runs with fewer k-points, on the structure relaxed from parallel spins. With the full k-points, and relaxed only where that promised a gain, this state lies 11.9 meV per Mn below parallel spins. Relaxing this order promised next to no gain, so its structure is the one to which the parallel start relaxed. In rougher runs, whose k-points may differ, another magnetic order lies only 1.3 meV per Mn above the one that is given, and has a gap in r²SCAN+U+rVV10 that is about 0.3 eV narrower. The list leaves out further states, from −5.7 up."]}}